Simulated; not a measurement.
{"material": "amorphous Si₅₃Zr₂₁La₁₄P₁₂ oxide", "nominal_atomic_percent": {"La": 4.68, "O": 66.56, "P": 4.01, "Si": 17.73, "Zr": 7.02}, "how_its_cells_were_made": "The learned potential PET-MAD-S 1.6 cooled 6 melts of about 100 atoms (starting temperature 3800 to 4200 K) at 84 to 92 K/ps, with its pressure corrected to DFT's, to 45% of their starting temperature, and then to 300 K in a few ps. VASP, in r²SCAN+rVV10 without spin, then relaxed each glass's atoms and volume at 0 K. Springs kept the hot anions from pairing. So fast a quench leaves more disorder than a real glass has, and the composition may really crystallise or unmix.", "cell": "Number 3 of 6. One cell's values scatter about the glass's.", "atoms_in_the_cell": {"La": 4, "O": 66, "P": 4, "Si": 18, "Zr": 7}, "structure": {"method": "A learned potential's quench, last relaxed in r²SCAN+rVV10 by our DFT code.", "cubic_cell_side_angstrom": 11.383, "positions_angstrom": {"La": [[5.71, 5.96, 10.68], [10.84, 4.57, 2.59], [6.88, 6.72, 6.86], [9.96, 2.66, 10.5]], "O": [[3.94, 6.82, 9.44], [8.41, 8.85, 2.11], [6.86, 7.37, 9.26], [4.19, 5.6, 1.21], [8.94, 7.49, 11.34], [6.28, 9.89, 10.2], [6.65, 4.35, 2.38], [1.02, 2.07, 6.35], [11.0, 4.49, 9.56], [6.11, 10.82, 1.33], [2.27, 5.34, 10.89], [6.97, 9.27, 7.62], [8.43, 5.06, 6.7], [10.01, 3.04, 6.85], [10.05, 9.86, 0.34], [0.23, 7.24, 5.73], [5.8, 4.4, 8.66], [4.56, 8.9, 0.36], [5.56, 6.8, 4.84], [3.1, 4.45, 8.59], [0.68, 4.59, 7.1], [2.05, 10.03, 10.01], [8.73, 9.29, 9.44], [2.61, 0.03, 4.6], [1.39, 6.5, 8.7], [1.9, 9.08, 6.72], [0.11, 2.86, 0.93], [6.8, 0.57, 3.61], [2.66, 1.29, 9.51], [7.99, 1.5, 10.46], [1.52, 5.4, 2.06], [4.0, 5.1, 3.92], [1.6, 8.64, 4.04], [0.11, 10.94, 5.11], [2.87, 6.91, 5.62], [2.89, 9.85, 1.91], [11.27, 3.89, 4.66], [4.64, 5.27, 6.59], [8.26, 3.3, 8.51], [3.57, 0.34, 7.2], [2.65, 1.96, 0.61], [6.69, 2.05, 1.46], [9.29, 6.3, 2.34], [8.88, 7.82, 6.22], [5.66, 1.08, 8.44], [4.33, 0.12, 11.02], [7.62, 2.86, 6.09], [7.02, 3.98, 11.28], [0.76, 11.14, 8.28], [8.55, 0.14, 1.67], [5.68, 0.83, 5.97], [10.44, 10.33, 2.97], [8.83, 10.34, 5.11], [6.81, 6.88, 1.39], [10.34, 6.45, 7.91], [8.85, 3.38, 1.44], [4.36, 7.88, 2.63], [2.54, 7.57, 0.91], [10.72, 9.01, 7.43], [11.14, 8.32, 9.97], [9.5, 1.25, 4.34], [4.38, 2.7, 7.06], [4.77, 2.68, 10.54], [0.95, 0.61, 2.08], [8.43, 0.39, 7.21], [0.52, 0.83, 10.8]], "P": [[8.57, 3.6, 7.04], [7.34, 3.47, 1.34], [3.57, 8.55, 1.53], [4.83, 1.19, 7.16]], "Si": [[1.67, 7.99, 5.48], [10.06, 11.14, 4.37], [7.1, 8.95, 9.21], [1.09, 1.6, 0.85], [9.33, 10.12, 1.76], [3.66, 1.58, 10.78], [0.1, 5.4, 8.37], [4.46, 4.17, 7.78], [5.31, 10.33, 0.04], [2.57, 5.88, 1.01], [0.11, 3.4, 6.14], [9.75, 8.69, 10.63], [10.38, 7.53, 6.72], [1.52, 0.16, 9.67], [8.39, 7.31, 1.52], [7.03, 0.55, 2.05], [4.13, 6.01, 5.22], [2.72, 5.81, 9.41]], "Zr": [[1.69, 0.25, 6.33], [1.12, 8.91, 8.66], [8.85, 9.92, 7.12], [6.61, 2.47, 9.62], [7.69, 0.97, 5.36], [5.42, 6.03, 2.79], [1.5, 10.53, 3.31]]}}, "density": {"method": "The volume that VASP's r²SCAN+rVV10 gave after the learned potential's quench.", "known_error": "It was 4% from the measured density (root mean square) in 45 oxide glasses and dense films.", "g_per_cm3": 3.24}, "thermal_conductivity": {"method": "Calculated by the harmonic theory of Allen and Feldman, in r²SCAN+rVV10 without spin, by our plane-wave PAW DFT code. That relaxed the cell's atoms again at its volume, to 0.003 eV/Å, and found its force constants by perturbation theory, at 500 eV and Γ. They were interpolated to 4×4×4 wavevectors, with the long-ranged forces of the Born charges. A mode's diffusivity sums its couplings to the others by the heat flux, and we gave that sum's delta function a Gaussian's standard deviation of 1.4 meV, which is four spacings of the lower half of the modes. The modes have Bose–Einstein statistics, and the structure is frozen at every temperature. Anharmonicity, the long free paths of sound waves, any electrons' heat and a film's interfaces are left out.", "known_error": "It usually reads low, and it failed its check on films. For about 55 bulk oxide glasses at room temperature, it gave a median 0.8 of the measured value, and 0.65 to 1.1 for eight in ten. About a quarter of those were measured as diffusivities, which we multiplied by our own heat capacities. For 19 oxide and nitride films the median was 0.8 too, but that range was 0.5 to 1.6, and it predicted the changes between one laboratory's films no better than assuming none. In–Zn and In–Ga–Zn oxides read 0.45 to 0.75, and no oxide of Hf or Zr could be checked. Other temperatures are nearly unchecked, and the cold values can be much lower still, as Si₃N₄'s was at 100 K.", "at_300_k_w_per_m_k": 0.589, "along_x_y_and_z_at_300_k_w_per_m_k": [0.612, 0.551, 0.605], "by_temperature_w_per_m_k": {"100 K": 0.336, "150 K": 0.435, "200 K": 0.502, "250 K": 0.551, "300 K": 0.589, "400 K": 0.643, "500 K": 0.679, "600 K": 0.703}}, "dielectric_response": {"method": "Perturbation theory in r²SCAN+rVV10 by our DFT code, on a shifted 2×2×2 mesh, with the ions' part from the harmonic modes at Γ. One soft mode can dominate that part in a cell.", "known_error": "These weren't themselves checked against measurements. In 356 oxide cells both constants were a median 2% above those of a method in VASP, whose static constant erred by about 25% against measured oxides. That one was 1.6 to 1.8 times too high for five of nine films with much La or Zr, and only 0.4 to 0.6 of the four highest measured constants, those of Nb₂O₅, SrTa₂O₆, LaLuO₃ and a bismuth borate.", "electronic_dielectric_constant": 2.7, "static_dielectric_constant": 7.22, "mean_born_charges_e": {"La": 3.96, "O": -1.86, "P": 3.88, "Si": 3.33, "Zr": 4.48}}, "run_times": ["r²SCAN+rVV10 relaxation, perturbation theory with a field and Allen–Feldman sums in our DFT code (99 atoms): 602 s on 16 vCPUs (AMD EPYC)."]}